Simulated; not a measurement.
{"formula": "La4MgMn3O12", "space_group": "P-1", "property": "orbital make-up of the electronic states", "method": {"name": "r²SCAN+U (U = 1.7 eV on Mn), with Löwdin's projections of the states", "program": "our DFT code", "known_error": "In our tests on eleven compounds of Cr to Ni, VASP's U, which acts on other orbitals than our DFT code's, gave the d states 1 to 9 points more of the valence edge, in one made the lowest empty state another band's, and moved the d states' centre up by up to 0.4 eV and the anion's p down by up to 0.6 in the five where those were compared, while another choice of orbitals often changes a share by 10 to 60% of itself."}, "notes": ["Our DFT code projects the states on free atoms' orbitals, made orthogonal by Löwdin's method, and our own script averages over energy, so counts and shares are approximate.", "A shell's centre is the mean energy of the middle 80% of its filled states, over all its element's atoms, and its marks are the means around their 10% and 90% points. Its count includes its share of the bonds, so a formally empty shell has one too.", "What a shell has below the lowest energy that is counted, as in the 2s bands of N, O and F, is left out, so its count can be short.", "Energies are from the Fermi level, and states are counted down to −12 eV. A shell may have gaps between its marks, so its centre is a mean and needn't be a level. Weight in a distant band can pull a mark far out, and the centre too.", "The U lowers the filled states of the shell that it acts on and raises the empty ones, so these figures depend on its size.", "Densities of states are of both spins, and are converged to about 5%, except beside narrow peaks and in dips. Those at the Fermi level are averaged over about 0.1 eV, so beside a steep edge they take in its tail.", "The rest of the states lies in shells that aren't named, such as most elements' outer s, or in no orbital, as between the atoms. Most metals' empty p shells aren't projected on, so their neighbours' counts and shares take in part of that weight.", "The d shell of La is wide enough to take in part of the neighbours' states, so its weight in the filled states and at the Fermi level can be too high.", "The f shell of La is empty in the free atom, so its count is mixed in from other states, and its weight in the filled states and at the Fermi level depends much on the projection.", "The remaining notes are on the crystal's structure and ground state.", "r²SCAN+U can choose the wrong magnetic order, or give one to a crystal that really has none."], "caution": "The crystal's structure or ground state is in some doubt; see the notes after the results.", "structure": {"cell": {"a": 5.533, "b": 5.519, "c": 7.811, "alpha": 90.22, "beta": 90.02, "gamma": 90.09}, "sites": [["La", "2i", 0.0095, 0.4744, 0.7525], ["La", "2i", 0.4977, 0.9762, 0.7525], ["Mg", "1a", 0, 0, 0], ["Mn", "1b", 0, 0, 0.5], ["Mn", "1e", 0.5, 0.5, 0], ["Mn", "1h", 0.5, 0.5, 0.5], ["O", "2i", 0.0662, 0.9891, 0.2603], ["O", "2i", 0.2269, 0.7194, 0.5394], ["O", "2i", 0.233, 0.7153, 0.9648], ["O", "2i", 0.2805, 0.2244, 0.5388], ["O", "2i", 0.286, 0.2302, 0.9646], ["O", "2i", 0.4282, 0.4898, 0.2548]], "relaxed_in": "r²SCAN+U (U = 1.7 eV on Mn)", "starting_structure": "a guess, made by putting other elements into another crystal's structure, and relaxing or resizing it with learned potentials"}, "values": {"filled_shells": {"La 5d": {"electrons_per_atom": 1.1, "centre_eV": -4.4, "lower_mark_eV": -6.3, "upper_mark_eV": -2.6}, "La 4f": {"electrons_per_atom": 0.2, "centre_eV": -3.48, "lower_mark_eV": -5.6, "upper_mark_eV": -2.4}, "Mn 3d": {"electrons_per_atom": 4.9, "centre_eV": -4.76, "lower_mark_eV": -6.6, "upper_mark_eV": -1.9}, "O 2p": {"electrons_per_atom": 4.9, "centre_eV": -3.97, "lower_mark_eV": -6.2, "upper_mark_eV": -2.4}}, "states_at_the_fermi_level_per_eV_per_atom": 0.068, "mean_states_per_eV_per_atom_in_ranges_from_the_fermi_level": {"−1.5 to 0 eV": 0.065, "−0.3 to 0 eV": 0.071, "0 to 0.3 eV": 0.055, "0 to 1.5 eV": 0.097}, "shares_at_the_fermi_level_percent": {"Mn 3d": 48, "O 2p": 44, "La 5d": 1, "La 4f": 1, "the rest": 6}, "states_at_the_fermi_level_per_eV_per_atom_of_its_element": {"La 5d": 0.005, "La 4f": 0.003, "Mn 3d": 0.22, "O 2p": 0.049}}, "ground_state": {"method": "r²SCAN+U", "program": "our DFT code", "energy_above_hull_meV_per_atom": 2, "magnetic_order": "ferromagnetic"}, "notes_on_the_results": {"notes": ["Within 1.5 eV of the Fermi level the density of states, per eV and atom and averaged over about 0.1 eV, is highest (0.19) at +1.40 eV. Within 1.5 eV of the Fermi level it is lowest (0.020) at the lower end of that range.", "The remaining notes are on the crystal's structure and ground state.", "The electrons with a U may settle in several states, and this is the lowest that a search found in this cell.", "The crystal comes out as a metal with its U, which suits insulators: a U favours moments, and an order of charges or orbitals that would open a gap can be missed."]}, "run_times": {"this_property": ["Our DFT code, r²SCAN+U single point with density of states (20 atoms, 245 k-points, 1,296-point k-mesh for the density of states, spin-polarised): 4.1 min on 16 vCPUs (AMD EPYC)."]}}